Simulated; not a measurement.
{"material": "amorphous SiO₂/largely crystalline HfO₂ with an oxide layer of 75% Sc and 25% Ge", "family": "dipole layers between amorphous silica and largely crystalline hafnia", "design": {"dopant": "Ge", "codopant": "Sc", "share": 75}, "added_cations_1e14_per_cm2": {"Ge": 1.81, "Sc": 5.44}, "method": "Learned potentials made this structure. NEP89 quenched the two films, and PET-MAD relaxed them, and then, with every mass set to 25 u, melted the middle of the stack at 5000 K, held it at 3200 K for 4.5 ps, cooled it to 1400 K in 9 ps and then to 100 K, and relaxed it. r²SCAN at 500 eV (PAW, Γ point, dipole correction) then relaxed it for up to 12 steps, towards 0.12 eV/Å. Atoms tagged 0 stayed where the potentials put them, and those tagged 2 moved as one body. The undoped stacks' and crystalline oxides' values were calculated beforehand in the DFT code, with the same PAW files. A threshold shift is the vacuum step of a blank, which is the same stack with a layer of HfO₂, less this stack's.", "check_against_measurements": "This method missed its check: for six elements, differences between mean shifts were 0.32 V off, where 0.25 was allowed and predicting no change gives 0.44. That supports a large change's direction, and not its size. The other quantities are unchecked. No measured shift was compared for Ge. Measured with Sc alone, in other stacks: −0.05 V for a whole film of its oxide, with fixed charge taken out (Adachi et al., ECS Transactions 11(4), 157, 2007).", "limits": "There is no silicon channel, gate metal or fixed charge, and the layer was put at the interface by hand. The potentials have no explicit long-range electrostatics. PET-MAD's energies favour large dipoles more than r²SCAN's do, so it probably exaggerates differences between layers. The slab's free faces can set its gap. The melt's height is fixed by an assumed volume for each oxide, which the added thickness mostly repeats.", "note": "This is one small glass. Its step scatters from glass to glass by 0.6 to 1.2 V, depending on the layer, so only the mean of many is a prediction. A state's shares are as the DFT code divides it among the atoms, and another division would give other shares.", "zero_of_the_shifts": "The blank only adds HfO₂ to HfO₂, which should shift nothing, yet its vacuum step lies 0.26 ± 0.05 V from that of the stack with no layer, for an unknown cause. So the zero of these shifts is unsure by about that much, and those from the blank were mostly more negative than the measured ones. This layer's mean shift is negative from the blank and positive from the stack with no layer, so the calculation doesn't show which way it moves a threshold.", "threshold_shift_of_all_cells_V": {"mean": -0.05, "standard_error": 0.074, "cells": 128, "mean_from_the_stack_with_no_layer": 0.215}, "r2SCAN": {"vacuum_step_hafnia_less_silica_eV": -1.087, "slab_gap_eV": 4.436, "highest_filled_state_shares": {"O": 0.95, "Si": 0.0, "Hf": 0.05, "Sc": 0.0, "Ge": 0.0}, "lowest_empty_state_shares": {"O": 0.46, "Si": 0.04, "Hf": 0.1, "Sc": 0.36, "Ge": 0.04}, "threshold_shift_V": -0.608, "largest_force_left_eV_per_angstrom": 0.078, "dopants": {"Ge": {"effective_coordination_number": 3.96, "oxygen_bond_angstrom": 1.759, "share_of_its_oxygens_on_Si": 0.25, "share_of_its_oxygens_on_Hf": 0.38}, "Sc": {"effective_coordination_number": 4.13, "oxygen_bond_angstrom": 2.032, "share_of_its_oxygens_on_Si": 0.46, "share_of_its_oxygens_on_Hf": 0.62}}, "Si_O_Si_bridges": 40, "oxygens_on_one_Si": 16, "O_O_bonds": 0}, "structure_from_the_learned_potentials": {"cell_angstrom": [10.5, 10.5, 29.0], "elements": "O O O O O Si Si O O O O O O O Si O O Si O O O Si Si Si Si O O Si O O O Si O Si O O O O O O O Si O O O Si O Si O O Si Si O O Si O Si O O Si Si O O O Si O Si O O Si O Si O O O O Hf Hf O Hf Hf O O O O O O O O Hf O O Hf Hf O Hf O Hf Hf O O O Hf O Hf Hf O Hf O Hf O O O O Hf O Hf Hf O Hf O Hf O Hf O O O O O O O O O O O O O O O Hf Hf Hf O O Sc Sc O O O O O O Sc O Ge O O Sc Ge O Sc O O Sc O", "tags": "000100001100000111100001011101001111100100100110101111101101001110011110211212212211111222212122211111211222112122121222111211122212112221212112111111111111111111111", "positions_angstrom": [[8.595, 2.858, 5.28], [7.49, 2.323, 7.59], [4.572, 2.184, 7.874], [0.956, 8.988, 12.371], [8.938, 7.068, 8.531], [7.246, 3.088, 6.181], [4.482, 1.883, 6.285], [7.182, 4.684, 6.463], [7.846, 1.764, 12.141], [4.992, 10.481, 9.38], [0.291, 10.341, 7.944], [3.583, 8.041, 5.828], [9.866, 8.601, 6.238], [5.073, 6.066, 6.392], [10.054, 2.414, 5.882], [3.624, 6.105, 12.794], [6.194, 6.04, 11.134], [4.712, 1.571, 9.351], [3.258, 1.871, 9.958], [5.875, 2.416, 5.601], [7.478, 7.368, 6.429], [3.532, 6.531, 6.432], [8.811, 2.454, 8.512], [5.063, 8.378, 16.048], [6.568, 6.095, 6.966], [9.06, 3.779, 9.449], [2.978, 9.419, 10.741], [2.112, 2.201, 11.024], [2.935, 6.519, 7.952], [3.424, 4.925, 9.978], [10.207, 0.818, 5.544], [3.209, 9.513, 6.415], [4.188, 7.626, 14.922], [0.934, 8.104, 15.43], [7.92, 6.635, 13.577], [1.315, 0.842, 11.322], [8.992, 1.139, 9.439], [2.65, 5.409, 5.618], [6.499, 6.269, 8.587], [5.883, 2.238, 10.278], [4.184, 0.282, 6.04], [2.167, 3.931, 6.159], [0.822, 5.512, 9.579], [8.343, 9.506, 8.057], [10.048, 2.59, 7.492], [8.819, 7.794, 10.031], [5.273, 1.376, 12.729], [9.527, 10.202, 8.954], [7.254, 8.222, 10.185], [0.786, 3.398, 5.456], [6.12, 7.116, 9.902], [2.047, 10.033, 11.922], [9.762, 9.129, 10.134], [4.714, 7.864, 9.698], [3.212, 6.491, 14.292], [2.064, 4.099, 7.793], [3.924, 9.257, 9.45], [6.19, 3.825, 12.276], [1.741, 9.798, 5.82], [10.392, 4.329, 10.278], [8.673, 8.107, 7.262], [3.147, 9.31, 8.018], [2.971, 0.17, 13.171], [3.908, 2.13, 14.854], [3.765, 1.595, 13.327], [3.262, 2.797, 5.754], [2.335, 5.307, 8.864], [6.13, 5.286, 15.3], [8.271, 0.938, 14.904], [6.329, 2.245, 11.853], [4.671, 1.28, 17.787], [0.245, 10.005, 6.354], [3.842, 2.675, 23.654], [4.972, 2.693, 20.026], [2.648, 10.238, 18.402], [1.4, 2.674, 23.714], [8.777, 0.85, 19.517], [2.549, 4.424, 23.289], [9.05, 7.924, 21.7], [0.768, 9.45, 18.348], [10.461, 6.173, 22.19], [9.09, 9.679, 23.65], [1.965, 4.737, 18.472], [10.147, 6.212, 20.112], [3.252, 5.15, 15.194], [4.753, 9.668, 20.069], [2.438, 2.468, 19.425], [9.09, 2.678, 23.652], [6.648, 2.676, 23.707], [2.548, 0.924, 23.288], [6.329, 0.926, 21.889], [1.212, 7.042, 16.583], [7.795, 4.426, 23.281], [3.618, 4.273, 19.511], [1.4, 9.672, 23.713], [10.463, 2.676, 22.184], [9.052, 0.932, 21.696], [7.9, 5.147, 12.322], [3.77, 0.939, 19.573], [10.368, 9.74, 20.096], [8.343, 3.786, 13.963], [7.443, 1.008, 17.859], [2.549, 7.923, 23.29], [4.613, 4.022, 17.755], [0.639, 6.282, 18.302], [5.211, 6.176, 22.18], [6.325, 4.426, 21.89], [7.796, 7.925, 23.282], [1.763, 1.846, 16.653], [6.285, 2.632, 18.346], [3.802, 0.926, 21.702], [9.871, 2.78, 16.504], [6.649, 6.176, 23.705], [3.842, 9.678, 23.659], [8.598, 7.891, 19.722], [3.8, 7.93, 21.703], [3.893, 7.955, 19.403], [7.798, 0.926, 23.279], [1.077, 0.925, 21.898], [10.464, 9.674, 22.183], [7.548, 6.248, 19.72], [8.585, 4.532, 19.614], [7.38, 4.232, 17.964], [5.211, 2.676, 22.181], [4.48, 6.115, 19.928], [6.386, 2.677, 16.11], [10.209, 2.632, 19.901], [1.075, 4.426, 21.902], [1.402, 6.173, 23.72], [3.845, 6.176, 23.656], [8.711, 5.948, 16.108], [6.65, 9.677, 23.708], [1.739, 7.274, 14.184], [1.936, 7.75, 19.12], [9.046, 4.432, 21.697], [3.798, 4.43, 21.7], [9.09, 6.175, 23.661], [10.222, 0.646, 17.953], [1.077, 7.92, 21.901], [0.742, 2.922, 18.164], [5.211, 9.677, 22.184], [4.734, 3.956, 15.787], [7.747, 9.647, 19.724], [6.327, 7.927, 21.891], [10.356, 7.562, 12.937], [3.242, 0.554, 16.505], [1.352, 9.601, 16.05], [4.961, 9.988, 15.784], [7.659, 2.609, 19.875], [3.016, 2.721, 12.342], [6.668, 8.078, 15.822], [9.151, 6.916, 11.33], [6.693, 0.7, 16.063], [1.011, 3.19, 10.489], [7.369, 6.574, 15.262], [9.837, 7.991, 18.119], [4.573, 7.998, 17.535], [0.031, 1.112, 15.721], [8.795, 2.082, 13.623], [9.96, 4.624, 18.103], [4.482, 4.94, 11.576], [9.723, 4.582, 11.734], [10.475, 1.743, 13.806], [8.345, 4.012, 16.201], [10.001, 8.268, 14.716]]}, "structure_after_r2SCAN": {"cell_angstrom": [10.5, 10.5, 29.0], "elements": "O O O O O Si Si O O O O O O O Si O O Si O O O Si Si Si Si O O Si O O O Si O Si O O O O O O O Si O O O Si O Si O O Si Si O O Si O Si O O Si Si O O O Si O Si O O Si O Si O O O O Hf Hf O Hf Hf O O O O O O O O Hf O O Hf Hf O Hf O Hf Hf O O O Hf O Hf Hf O Hf O Hf O O O O Hf O Hf Hf O Hf O Hf O Hf O O O O O O O O O O O O O O O Hf Hf Hf O O Sc Sc O O O O O O Sc O Ge O O Sc Ge O Sc O O Sc O", "tags": "000100001100000111100001011101001111100100100110101111101101001110011110211212212211111222212122211111211222112122121222111211122212112221212112111111111111111111111", "positions_angstrom": [[8.595, 2.858, 5.28], [7.49, 2.323, 7.59], [4.572, 2.184, 7.874], [0.908, 8.855, 12.345], [8.938, 7.068, 8.531], [7.246, 3.088, 6.181], [4.482, 1.883, 6.285], [7.182, 4.684, 6.463], [7.731, 1.67, 12.065], [4.956, 10.456, 9.412], [0.291, 10.341, 7.944], [3.583, 8.041, 5.828], [9.866, 8.601, 6.238], [5.073, 6.066, 6.392], [10.054, 2.414, 5.882], [3.481, 5.992, 12.754], [6.162, 5.993, 11.118], [4.638, 1.54, 9.341], [3.164, 1.802, 9.911], [5.875, 2.416, 5.601], [7.478, 7.368, 6.429], [3.532, 6.531, 6.432], [8.811, 2.454, 8.512], [4.833, 8.158, 16.062], [6.568, 6.095, 6.966], [9.038, 3.786, 9.455], [2.903, 9.334, 10.705], [2.019, 2.106, 10.989], [2.935, 6.519, 7.952], [3.428, 4.885, 9.948], [10.207, 0.818, 5.544], [3.209, 9.513, 6.415], [3.952, 7.428, 14.932], [0.733, 7.886, 15.403], [7.74, 6.456, 13.577], [1.221, 0.738, 11.262], [8.994, 1.139, 9.436], [2.65, 5.409, 5.618], [6.499, 6.269, 8.587], [5.776, 2.236, 10.273], [4.184, 0.282, 6.04], [2.167, 3.931, 6.159], [0.83, 5.494, 9.598], [8.343, 9.506, 8.057], [10.048, 2.59, 7.492], [8.782, 7.794, 10.024], [5.162, 1.313, 12.722], [9.527, 10.202, 8.954], [7.219, 8.22, 10.178], [0.786, 3.398, 5.456], [6.101, 7.094, 9.909], [1.957, 9.932, 11.877], [9.738, 9.12, 10.13], [4.691, 7.834, 9.703], [3.024, 6.294, 14.256], [2.064, 4.099, 7.793], [3.899, 9.221, 9.454], [6.1, 3.753, 12.28], [1.741, 9.798, 5.82], [10.38, 4.32, 10.291], [8.673, 8.107, 7.262], [3.147, 9.31, 8.018], [2.879, 0.046, 13.121], [3.715, 1.963, 14.835], [3.636, 1.478, 13.298], [3.262, 2.797, 5.754], [2.335, 5.307, 8.864], [5.93, 5.067, 15.264], [8.029, 0.753, 14.8], [6.217, 2.177, 11.841], [4.352, 1.01, 17.78], [0.245, 10.005, 6.354], [3.424, 2.373, 23.62], [4.62, 2.409, 19.993], [2.314, 9.962, 18.376], [0.983, 2.372, 23.681], [8.431, 0.556, 19.461], [2.132, 4.122, 23.255], [8.632, 7.621, 21.667], [0.442, 9.159, 18.33], [10.044, 5.871, 22.157], [8.673, 9.377, 23.617], [1.631, 4.464, 18.435], [9.795, 5.917, 20.055], [3.048, 4.929, 15.111], [4.378, 9.377, 20.052], [2.093, 2.183, 19.391], [8.672, 2.376, 23.619], [6.231, 2.374, 23.674], [2.131, 0.621, 23.254], [5.912, 0.624, 21.856], [0.955, 6.838, 16.574], [7.378, 4.123, 23.248], [3.274, 3.984, 19.469], [0.982, 9.37, 23.68], [10.045, 2.373, 22.151], [8.635, 0.63, 21.663], [7.836, 5.018, 12.304], [3.429, 0.657, 19.547], [10.004, 9.438, 20.054], [8.237, 3.622, 13.926], [7.156, 0.746, 17.78], [2.131, 7.62, 23.257], [4.311, 3.76, 17.724], [0.291, 5.997, 18.242], [4.794, 5.874, 22.147], [5.908, 4.124, 21.857], [7.379, 7.623, 23.249], [1.493, 1.591, 16.624], [5.964, 2.342, 18.311], [3.384, 0.624, 21.669], [9.595, 2.49, 16.451], [6.232, 5.874, 23.672], [3.425, 9.376, 23.626], [8.254, 7.606, 19.669], [3.383, 7.628, 21.67], [3.547, 7.664, 19.381], [7.381, 0.624, 23.246], [0.66, 0.623, 21.865], [10.047, 9.371, 22.15], [7.213, 5.96, 19.669], [8.254, 4.243, 19.573], [7.073, 3.942, 17.928], [4.794, 2.373, 22.148], [4.123, 5.823, 19.904], [6.121, 2.44, 16.071], [9.847, 2.351, 19.862], [0.658, 4.124, 21.869], [0.984, 5.871, 23.687], [3.427, 5.874, 23.623], [8.479, 5.723, 16.12], [6.232, 9.374, 23.675], [1.533, 7.04, 14.167], [1.596, 7.456, 19.1], [8.629, 4.13, 21.664], [3.38, 4.128, 21.667], [8.673, 5.873, 23.628], [9.932, 0.37, 17.916], [0.66, 7.618, 21.868], [0.418, 2.631, 18.142], [4.793, 9.374, 22.151], [4.52, 3.753, 15.765], [7.396, 9.358, 19.663], [5.91, 7.625, 21.858], [10.28, 7.435, 12.876], [2.957, 0.289, 16.49], [1.152, 9.379, 16.001], [4.731, 9.763, 15.783], [7.301, 2.3, 19.847], [2.89, 2.602, 12.323], [6.432, 7.844, 15.829], [9.068, 6.875, 11.302], [6.457, 0.483, 15.954], [0.949, 3.131, 10.458], [7.16, 6.361, 15.25], [9.516, 7.709, 18.073], [4.31, 7.76, 17.534], [-0.196, 0.842, 15.677], [8.644, 1.907, 13.584], [9.627, 4.327, 18.043], [4.456, 4.903, 11.553], [9.728, 4.586, 11.754], [10.303, 1.494, 13.766], [8.105, 3.777, 16.192], [9.824, 8.086, 14.652]]}, "run_times": ["melt and quench of 2 cells with the learned potential PET-MAD, 64 runs (165 atoms): 1,991 to 5,880 s each on 4 vCPUs (AMD EPYC, Intel Xeon).", "r²SCAN relaxation, 128 runs (165 atoms): 129 to 1,307 s each on 16 vCPUs (AMD EPYC, Intel Xeon).", "HSE06 single point, 4 runs (165 atoms): 437 to 1,139 s each on 16 vCPUs (AMD EPYC, Intel Xeon)."]}